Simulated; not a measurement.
{"material": "amorphous SiO₂/largely crystalline HfO₂ with an oxide layer of 50% Gd and 50% Ti", "family": "dipole layers between amorphous silica and largely crystalline hafnia", "design": {"dopant": "Gd", "codopant": "Ti", "share": 50}, "added_cations_1e14_per_cm2": {"Gd": 3.63, "Ti": 3.63}, "method": "Learned potentials made this structure. NEP89 quenched the two films, and PET-MAD relaxed them, and then, with every mass set to 25 u, melted the middle of the stack at 5000 K, held it at 3200 K for 4.5 ps, cooled it to 1400 K in 9 ps and then to 100 K, and relaxed it. r²SCAN in VASP at 420 eV (PAW, Γ point, dipole correction) then relaxed it for up to 12 steps, towards 0.12 eV/Å. Atoms tagged 0 stayed where the potentials put them, and those tagged 2 moved as one body. A threshold shift is the vacuum step of a blank, which is the same stack with a layer of HfO₂, less this stack's. The learned potential is poor for open 4f shells, so it melted Y in place of Gd, and only the DFT relaxation tells the two apart. There Gd is trivalent, with its 4f electrons held in the core, so their levels are left out of the gap. Our DFT code has no PAW file of Eu, Gd or Yb with 4f in the core, so VASP calculated these cells. The undoped ones are our DFT code's.", "check_against_measurements": "This method missed its check: for six elements, differences between mean shifts were 0.32 V off, where 0.25 was allowed and predicting no change gives 0.44. That supports a large change's direction, and not its size. The other quantities are unchecked. Measured with Gd alone, in other stacks: about −0.35 V from a cap of unknown dose, though +0.11 V without the gate's silicon overlayer (Caraveo-Frescas et al., Applied Physics Letters, 2012). Measured with Ti alone, in other stacks: about +0.25 V for 1 nm of its oxide (Maeng et al., Applied Physics Letters 96, 082905, 2010).", "limits": "There is no silicon channel, gate metal or fixed charge, and the layer was put at the interface by hand. The potentials have no explicit long-range electrostatics. PET-MAD's energies favour large dipoles more than r²SCAN's do, so it probably exaggerates differences between layers. The slab's free faces can set its gap. The melt's height is fixed by an assumed volume for each oxide, which the added thickness mostly repeats.", "note": "This is one small glass. Its step scatters from glass to glass by 0.6 to 1.2 V, depending on the layer, so only the mean of many is a prediction. A state's shares are of its weight inside VASP's PAW spheres, and another division would give other shares.", "zero_of_the_shifts": "The blank only adds HfO₂ to HfO₂, which should shift nothing, yet its vacuum step lies 0.26 ± 0.05 V from that of the stack with no layer, for an unknown cause. So the zero of these shifts is unsure by about that much, and those from the blank were mostly more negative than the measured ones.", "threshold_shift_of_all_cells_V": {"mean": -0.309, "standard_error": 0.072, "cells": 126, "mean_from_the_stack_with_no_layer": -0.04}, "r2SCAN": {"vacuum_step_hafnia_less_silica_eV": -1.737, "slab_gap_eV": 3.21, "highest_filled_state_shares": {"O": 0.91, "Si": 0.0, "Hf": 0.03, "Gd": 0.04, "Ti": 0.02}, "lowest_empty_state_shares": {"O": 0.08, "Si": 0.0, "Hf": 0.04, "Gd": 0.01, "Ti": 0.86}, "threshold_shift_V": 0.244, "largest_force_left_eV_per_angstrom": 0.261, "dopants": {"Gd": {"effective_coordination_number": 5.2, "oxygen_bond_angstrom": 2.284, "share_of_its_oxygens_on_Si": 0.5, "share_of_its_oxygens_on_Hf": 0.5}, "Ti": {"effective_coordination_number": 4.12, "oxygen_bond_angstrom": 1.867, "share_of_its_oxygens_on_Si": 0.27, "share_of_its_oxygens_on_Hf": 0.47}}, "Si_O_Si_bridges": 40, "oxygens_on_one_Si": 16, "O_O_bonds": 0}, "HSE06_on_that_structure": {"slab_gap_eV": 4.447}, "structure_from_the_learned_potentials": {"cell_angstrom": [10.5, 10.5, 29.0], "elements": "O Si Si O O Si Si O O Si O O Si O O O O O Si O O O O O O O O O Si O O Si O O O Si Si O O O Si O O O Si O O Si O O Si Si Si O Si O O O O Si O O Si Si Si O Si Si O O O O Hf Hf O Hf Hf O O O Hf Hf O O O O O O O O O O Hf O O O Hf Hf Hf O O O O O O Hf O Hf O O O O O O O O O Hf Hf Hf O O O Hf O O O Hf O O Hf Hf Hf O O Hf O O Hf O O Hf O Hf O Gd O O O O O O O O O O Ti O Ti Gd O O Gd Ti Ti Gd", "tags": "1000101111101001001100001010101011101111000010000101110001101010001001101211121122121222121222211212211122211212112222212111111212112122221111221111111111111111111111", "positions_angstrom": [[0.084, 0.245, 9.731], [2.773, 7.508, 6.022], [5.548, 6.995, 6.827], [3.584, 1.217, 7.768], [0.722, 1.801, 11.795], [3.217, 6.475, 8.533], [9.923, 7.814, 11.183], [8.675, 6.744, 10.862], [2.57, 1.318, 10.065], [2.211, 9.469, 15.084], [7.659, 2.591, 9.191], [2.497, 7.604, 7.622], [0.977, 1.508, 10.232], [8.548, 8.969, 5.865], [0.393, 4.509, 6.601], [7.581, 1.308, 14.428], [6.854, 7.806, 7.339], [10.115, 5.268, 8.964], [4.018, 1.31, 9.347], [1.725, 10.138, 13.69], [9.142, 8.653, 8.435], [6.147, 5.694, 6.065], [2.276, 0.732, 5.635], [8.913, 0.657, 7.402], [0.463, 2.854, 9.471], [10.33, 0.14, 5.257], [5.929, 3.005, 13.368], [8.212, 4.478, 7.308], [6.288, 1.4, 13.458], [4.796, 1.503, 5.485], [7.533, 5.49, 12.703], [2.027, 4.667, 6.555], [3.069, 6.6, 10.123], [0.175, 7.504, 12.578], [4.846, 0.03, 9.885], [0.05, 9.358, 8.855], [6.248, 3.447, 9.357], [3.263, 2.113, 12.975], [6.186, 8.818, 11.346], [3.594, 8.616, 15.0], [6.69, 4.342, 6.766], [7.545, 0.778, 5.141], [4.416, 7.71, 5.87], [2.776, 3.269, 6.145], [6.242, 10.274, 10.711], [5.593, 3.934, 7.908], [2.401, 5.958, 5.587], [9.656, 5.201, 7.417], [9.346, 6.672, 6.806], [6.485, 0.84, 11.958], [8.824, 0.057, 5.87], [0.1, 4.276, 10.158], [9.062, 1.657, 14.931], [0.457, 8.214, 9.982], [1.202, 10.078, 5.962], [2.55, 5.073, 8.043], [4.798, 6.534, 8.187], [9.301, 4.175, 11.142], [4.978, 2.56, 9.857], [6.364, 1.635, 5.898], [6.799, 4.698, 10.275], [6.475, 1.238, 7.48], [8.061, 5.203, 11.206], [3.366, 1.736, 6.252], [7.773, 1.135, 8.464], [0.888, 9.844, 7.553], [2.704, 5.664, 11.406], [8.456, 7.984, 7.13], [6.737, 3.186, 5.653], [3.873, 4.533, 11.679], [7.455, 0.049, 9.624], [1.851, 8.677, 5.369], [4.416, 3.35, 19.566], [4.544, 2.102, 23.433], [6.592, 7.013, 14.705], [4.775, 10.132, 15.94], [1.218, 8.37, 19.786], [2.792, 0.954, 23.857], [0.712, 4.05, 18.544], [2.645, 0.123, 16.139], [2.79, 10.02, 22.33], [6.296, 10.018, 22.328], [0.452, 6.745, 18.719], [4.543, 3.355, 21.851], [6.394, 6.972, 17.292], [6.295, 8.645, 23.798], [9.793, 8.644, 23.809], [8.054, 8.607, 21.846], [0.986, 8.364, 15.287], [2.791, 6.206, 23.858], [9.094, 8.794, 17.269], [4.543, 0.63, 22.042], [9.791, 4.764, 22.334], [8.043, 5.883, 22.038], [6.294, 0.953, 23.856], [4.242, 9.066, 17.865], [6.202, 10.052, 18.593], [4.543, 7.353, 23.43], [2.218, 5.499, 18.378], [1.035, 8.607, 21.846], [8.045, 3.357, 21.849], [2.625, 9.802, 20.13], [6.209, 8.357, 19.535], [9.735, 2.098, 20.003], [1.042, 0.634, 22.041], [2.79, 4.766, 22.336], [4.542, 5.88, 22.043], [1.155, 2.648, 19.829], [6.397, 3.227, 19.791], [6.294, 3.395, 23.804], [6.249, 0.48, 20.349], [8.045, 0.634, 22.038], [1.163, 9.238, 17.94], [9.629, 1.237, 16.409], [1.042, 3.356, 21.854], [2.789, 8.646, 23.798], [6.293, 6.205, 23.857], [8.045, 2.1, 23.432], [6.293, 4.767, 22.333], [7.74, 1.858, 20.163], [4.544, 8.605, 21.846], [2.882, 7.108, 19.45], [8.869, 6.377, 16.092], [10.431, 7.336, 16.865], [7.95, 0.669, 18.501], [8.565, 8.708, 14.457], [5.179, 0.567, 14.284], [8.044, 7.353, 23.429], [1.411, 2.743, 14.693], [9.789, 3.393, 23.808], [10.135, 9.274, 13.529], [2.849, 0.213, 18.339], [1.04, 7.354, 23.43], [3.068, 1.817, 19.667], [9.79, 6.201, 23.858], [9.793, 10.015, 22.332], [9.793, 0.95, 23.859], [1.04, 5.881, 22.042], [4.872, 7.239, 18.634], [1.06, 1.348, 18.163], [9.089, 9.13, 11.772], [9.86, 10.499, 18.156], [2.793, 3.395, 23.809], [1.042, 2.1, 23.436], [2.67, 4.378, 20.196], [2.678, 6.481, 14.86], [4.785, 0.894, 17.648], [9.191, 3.294, 15.058], [1.191, 5.649, 16.405], [3.676, 6.323, 16.926], [1.312, 4.901, 11.005], [4.833, 5.199, 18.853], [6.218, 4.108, 16.329], [10.033, 0.838, 13.901], [6.566, 9.528, 16.517], [2.641, 6.44, 12.787], [4.19, 3.6, 13.191], [10.08, 9.73, 20.053], [7.436, 7.805, 16.128], [7.326, 7.802, 12.766], [3.361, 3.644, 17.601], [3.928, 4.588, 14.81], [0.489, 3.172, 16.524], [1.532, 1.58, 13.401], [4.598, 4.657, 16.656], [7.601, 4.876, 14.873]]}, "structure_after_r2SCAN": {"cell_angstrom": [10.5, 10.5, 29.0], "elements": "O Si Si O O Si Si O O Si O O Si O O O O O Si O O O O O O O O O Si O O Si O O O Si Si O O O Si O O O Si O O Si O O Si Si Si O Si O O O O Si O O Si Si Si O Si Si O O O O Hf Hf O Hf Hf O O O Hf Hf O O O O O O O O O O Hf O O O Hf Hf Hf O O O O O O Hf O Hf O O O O O O O O O Hf Hf Hf O O O Hf O O O Hf O O Hf Hf Hf O O Hf O O Hf O O Hf O Hf O Gd O O O O O O O O O O Ti O Ti Gd O O Gd Ti Ti Gd", "tags": "1000101111101001001100001010101011101111000010000101110001101010001001101211121122121222121222211212211122211212112222212111111212112122221111221111111111111111111111", "positions_angstrom": [[0.062, 0.234, 9.722], [2.773, 7.508, 6.022], [5.548, 6.995, 6.827], [3.584, 1.217, 7.768], [0.583, 1.789, 11.75], [3.217, 6.475, 8.533], [9.836, 7.744, 11.145], [8.608, 6.65, 10.813], [2.537, 1.315, 10.08], [1.896, 9.272, 15.035], [7.653, 2.587, 9.186], [2.497, 7.604, 7.622], [0.944, 1.504, 10.202], [8.548, 8.969, 5.865], [0.393, 4.509, 6.601], [7.3, 1.004, 14.411], [6.854, 7.806, 7.339], [10.115, 5.268, 8.964], [3.978, 1.288, 9.344], [1.463, 9.98, 13.645], [9.142, 8.653, 8.435], [6.147, 5.694, 6.065], [2.276, 0.732, 5.635], [8.913, 0.657, 7.402], [0.463, 2.836, 9.402], [10.33, 0.14, 5.257], [5.754, 2.846, 13.422], [8.212, 4.478, 7.308], [6.023, 1.21, 13.446], [4.796, 1.503, 5.485], [7.497, 5.323, 12.668], [2.027, 4.667, 6.555], [3.068, 6.569, 10.123], [0.022, 7.399, 12.572], [4.779, -0.026, 9.81], [0.05, 9.358, 8.855], [6.219, 3.41, 9.345], [3.069, 1.987, 12.957], [6.095, 8.702, 11.19], [3.278, 8.419, 14.978], [6.69, 4.342, 6.766], [7.545, 0.778, 5.141], [4.416, 7.71, 5.87], [2.776, 3.269, 6.145], [6.159, 10.188, 10.64], [5.593, 3.934, 7.908], [2.401, 5.958, 5.587], [9.656, 5.201, 7.417], [9.346, 6.672, 6.806], [6.27, 0.711, 11.941], [8.824, 0.057, 5.87], [0.09, 4.238, 10.122], [8.765, 1.387, 14.905], [0.412, 8.194, 9.993], [1.202, 10.078, 5.962], [2.55, 5.073, 8.043], [4.798, 6.534, 8.187], [9.284, 4.091, 11.088], [4.957, 2.52, 9.848], [6.364, 1.635, 5.898], [6.757, 4.659, 10.255], [6.475, 1.238, 7.48], [8.04, 5.106, 11.17], [3.366, 1.736, 6.252], [7.773, 1.135, 8.464], [0.888, 9.844, 7.553], [2.68, 5.614, 11.378], [8.456, 7.984, 7.13], [6.737, 3.186, 5.653], [3.814, 4.45, 11.664], [7.41, 0.055, 9.621], [1.851, 8.677, 5.369], [4.036, 3.033, 19.464], [4.167, 1.683, 23.327], [6.274, 6.782, 14.564], [4.443, 9.947, 15.88], [0.83, 8.054, 19.691], [2.416, 0.535, 23.751], [0.313, 3.758, 18.535], [2.309, -0.087, 16.113], [2.414, 9.6, 22.224], [5.92, 9.599, 22.222], [0.055, 6.473, 18.62], [4.167, 2.936, 21.745], [5.868, 6.602, 17.106], [5.919, 8.226, 23.692], [9.417, 8.225, 23.703], [7.678, 8.188, 21.74], [0.649, 8.196, 15.242], [2.415, 5.787, 23.752], [8.711, 8.518, 17.259], [4.167, 0.211, 21.936], [9.414, 4.345, 22.228], [7.666, 5.464, 21.932], [5.918, 0.534, 23.75], [3.9, 8.787, 17.825], [5.847, 9.695, 18.514], [4.166, 6.934, 23.324], [1.79, 5.219, 18.302], [0.659, 8.188, 21.74], [7.669, 2.938, 21.743], [2.248, 9.463, 20.053], [5.88, 7.981, 19.406], [9.365, 1.676, 19.858], [0.666, 0.215, 21.935], [2.414, 4.347, 22.23], [4.166, 5.461, 21.937], [0.782, 2.303, 19.734], [6.001, 2.854, 19.74], [5.918, 2.976, 23.698], [5.896, 0.094, 20.268], [7.669, 0.214, 21.932], [0.79, 8.954, 17.873], [9.333, 0.921, 16.359], [0.666, 2.936, 21.748], [2.413, 8.227, 23.692], [5.917, 5.786, 23.751], [7.669, 1.681, 23.326], [5.917, 4.348, 22.227], [7.359, 1.484, 20.075], [4.168, 8.186, 21.74], [2.487, 6.77, 19.403], [8.474, 6.128, 16.058], [10.044, 7.11, 16.781], [7.562, 0.346, 18.402], [8.33, 8.482, 14.423], [4.872, 0.408, 14.247], [7.668, 6.934, 23.323], [1.158, 2.665, 14.6], [9.412, 2.974, 23.702], [9.884, 9.134, 13.52], [2.498, -0.105, 18.289], [0.663, 6.935, 23.325], [2.7, 1.5, 19.585], [9.414, 5.782, 23.753], [9.417, 9.596, 22.226], [9.417, 0.53, 23.753], [0.664, 5.462, 21.937], [4.453, 6.933, 18.576], [0.718, 1.039, 18.105], [8.954, 9.035, 11.722], [9.488, 10.23, 18.128], [2.417, 2.976, 23.703], [0.666, 1.681, 23.33], [2.319, 4.039, 20.105], [2.333, 6.265, 14.828], [4.441, 0.607, 17.612], [8.863, 3.021, 15.055], [0.777, 5.392, 16.35], [3.232, 6.077, 16.935], [1.292, 4.848, 10.982], [4.529, 4.877, 18.757], [5.87, 3.743, 16.306], [9.782, 0.689, 13.833], [6.181, 9.229, 16.427], [2.582, 6.394, 12.748], [4.011, 3.474, 13.18], [9.694, 9.37, 19.989], [7.041, 7.503, 16.058], [7.135, 7.634, 12.678], [2.968, 3.399, 17.515], [3.695, 4.441, 14.768], [0.186, 2.925, 16.463], [1.326, 1.446, 13.358], [4.31, 4.441, 16.682], [7.246, 4.588, 14.808]]}, "run_times": ["melt and quench of 2 cells with the learned potential PET-MAD, 64 runs (166 atoms): 3,699 to 5,642 s each on 4 vCPUs (AMD EPYC).", "r²SCAN relaxation in VASP, 128 runs (166 atoms): 1,316 to 18,866 s each on 16 vCPUs (AMD EPYC, Intel Xeon).", "HSE06 single point in VASP, 4 runs (166 atoms): 1,279 to 2,992 s each on 16 vCPUs (AMD EPYC, Intel Xeon)."]}